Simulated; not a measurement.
{"step": "MoO2Cl2* + Si* → MoO2Cl* + SiCl*", "face": "tetragonal MoSi₂(110)", "about": "Part of a network of reactions for the thermal atomic layer deposition of MoSi2 on itself. The slab was cut from the crystal at rev-vdW-DF2's lattice (a = 3.215, c = 7.867 Å), and is 6.8 Å thick, with its lowest 50% of atoms held and Mo and Si outermost. In rev-vdW-DF2 its surface energy is 8% above that of the lowest face that was tried, (112), at chemical potentials midway between those of the film's equilibria with its two neighbouring solids. In rev-vdW-DF2's tests of this slab with Cl, CO and an adatom, a finer k-mesh than the energies' moved an energy of adsorption by up to 0.005 eV (0.2%), a wider cell (where the site was the same) by 0.007 eV (0.3%), and more held layers by 0.04 eV (2.1%), where the percentages are of those energies' mean size. The film is taken to be this form of the crystal, though it may grow in another, or be amorphous.", "method": "Plane-wave PAW DFT in our DFT code. rev-vdW-DF2 made the structures and vibrations, from starts that learned potentials proposed, and r²SCAN+rVV10, optB88-vdW and RPBE are single points on those structures. optB88-vdW is close kin to rev-vdW-DF2, so their agreement shows little, and RPBE has no dispersion, so it binds large fragments too weakly. A star marks what is adsorbed. Each fragment is alone in its cell on a clean face, where a film that grows is crowded and rough. Energies are electronic, with no zero-point energy unless they say so. The slab is Mo28Si56, with its lowest 42 atoms held, in a cell of 1.25 nm² by 25 Å, with a dipole correction. Its k-mesh is 2×2 shifted for structures and 3×3 for energies, which are extrapolated from a Gaussian smearing of 0.2 eV. Each energy had a search for lower electronic states. rev-vdW-DF2's also tested for a magnet, and the other methods have spin only where it found one. Wavenumbers are with the slab held still, so by the reduced mass the stretch of a bond to one of its atoms is too low, by up to about half where that atom is much the lighter. Reactants and products are each at their lowest found, and apart, from runs that aren't among those timed here. For a metal complex that any cycle doses, a whole silane, H2, O2, O3 and N2O, that is only among the forms in which it lands from the gas. Atoms count as bonded within 1.22 times the sum of their covalent radii plus 0.1 Å, and hollows of different stacking aren't told apart.", "search": "The learned potential PET-MAD began 18 scans and 40 guesses with the bonds half made, and refined the lowest, which it also tried at 24 other places. Another learned potential climbed from 32 copies of the lowest tops. DFT tried 4 of the lowest paths, and a lower one may exist. Moves between sites and conformers are taken to be faster than the step. One calculator jumped between all these structures, which is the likely cause of any warning on its trajectory's energy.", "known_errors": ["Against 15 barriers of small molecules on Ru, Rh, Ir and NiAl, derived from measurements (three are those of functionals that match molecular beams, one of them RPBE), the mean absolute error was 0.41 eV (46% of the mean size) in rev-vdW-DF2, 0.50 (55%) in r²SCAN+rVV10, 0.35 (39%) in optB88-vdW and 0.16 (18%) in RPBE. On average rev-vdW-DF2 put the 7 from the gas 0.56 eV (77%) too low, the 5 splittings on the surface 0.29 eV (31%) too low and the 3 recombinations 0.28 eV (22%) too high. In rev-vdW-DF2, 29 differences between them of over 0.2 eV (0.87 on average) were 58% off, and 86% had the right sign. So rev-vdW-DF2 missed our pass mark (0.2 eV and 25%, with differences under 50% off and 85% right in sign). RPBE met it. Trends between faces are barely tested. No measured case had a halogen, a precursor or a large ligand, or was on Mo or a silicide.", "In all 26 whole reactions that were checked against tabulated enthalpies (of metal halides, carbonyls and RuO₄), all four methods put the way from the gaseous precursor to the film too far uphill, by a mean 1.6 to 1.9 eV a molecule (47% to 57% of the mean size). Their spread doesn't show this error, and how it's shared among the steps is unknown.", "A random 162 steps were searched again on PET-MAD alone, about three times as hard and from another seed. In rev-vdW-DF2 its top was over 0.1 eV lower (about 14% of a typical barrier) in 24, and that much higher in 11. Only 10 of the lower ones were converged saddles that lead to the products, and those were at most 0.5 eV lower.", "As a test of the program alone, VASP made r²SCAN+rVV10 single points on the same structures for 1099 steps of smaller fragments without spin. Its barriers differed from our DFT code's by a mean 0.004 eV (0.6% of their mean size), and by at most 0.03."], "outcome": "The top is a saddle that was converged on DFT's forces, with a negative curvature along its mode. DFT relaxations from its two sides gave the structures before and after it. Those could stop at 0.05 eV/Å, so either may be a shelf and no true minimum.", "top_above_the_reactants_eV": {"rev-vdW-DF2": 0.91, "r²SCAN+rVV10": 1.09, "optB88-vdW": 0.93, "RPBE": 0.74, "range": "0.35 eV, 38% of their mean size (0.18 eV without RPBE)"}, "reaction_energy_eV": {"rev-vdW-DF2": 0.48, "r²SCAN+rVV10": 0.49, "optB88-vdW": 0.53, "RPBE": 0.11, "range": "0.42 eV, 104% of their mean size (0.05 eV without RPBE)", "signs": "agree"}, "rates": {"about": "By transition-state theory, at kT/h over the highest in free energy of the top and the two sides, with no tunnelling, diffusion or count of equivalent paths. Where two fragments meet, a constant is per site, and is to be multiplied by both coverages. The adsorbate's atoms vibrate harmonically on a rigid slab, with imaginary modes and those under 50 cm⁻¹ raised to that, which understates the entropy of what is loosely bound.", "°C": [200, 300, 400], "forward": {"rev-vdW-DF2_zero_point_change_to_the_top_eV": -0.03, "rev-vdW-DF2_prefactor_over_the_top_at_300_°C_per_s": "3.5e+13", "log10_rate_constant_per_s": {"rev-vdW-DF2": [4.2, 5.8, 7.0], "r²SCAN+rVV10": [2.2, 4.2, 5.6], "optB88-vdW": [3.9, 5.6, 6.9], "RPBE": [5.9, 7.3, 8.2], "range": [3.7, 3.1, 2.6], "range_without_RPBE": [2.0, 1.6, 1.4]}}, "backward": {"rev-vdW-DF2_zero_point_change_to_the_top_eV": -0.01, "rev-vdW-DF2_prefactor_over_the_top_at_300_°C_per_s": "1.8e+12", "log10_rate_constant_per_s": {"rev-vdW-DF2": [7.8, 8.6, 9.2], "r²SCAN+rVV10": [6.0, 7.1, 7.9], "optB88-vdW": [8.1, 8.9, 9.4], "RPBE": [5.6, 6.8, 7.6], "range": [2.5, 2.1, 1.8], "range_without_RPBE": [2.1, 1.8, 1.5]}}}, "in_rev-vdW-DF2": {"apart": {"MoO2Cl2*": "Mo to 2 Mo and 2 Si; Cl to 1 Mo (×2); O to 1 Si; O to 1 Mo", "Si*": "Si to 2 Mo and 2 Si", "MoO2Cl*": "Mo to 2 Mo and 2 Si; Cl to 1 Mo; O to 1 Mo (×2)", "SiCl*": "Si to 2 Mo and 2 Si"}, "along_the_path": {"before": {"eV_against_the_top_on_the_structures_mesh": -0.25, "parting_Mo1–Cl2_Å": 2.78, "forming_Cl2–Si6_Å": 3.58, "bonded": "Mo to 2 Mo and 2 Si; Cl to 1 Mo (×2); O to 1 Mo; Si to 2 Mo and 2 Si"}, "top": {"eV_against_the_top_on_the_structures_mesh": 0.0, "parting_Mo1–Cl2_Å": 3.96, "forming_Cl2–Si6_Å": 2.72, "bonded": "Mo to 2 Mo and 2 Si; Cl to 1 Mo (×2); O to 1 Mo; Si to 2 Mo and 2 Si"}, "after": {"eV_against_the_top_on_the_structures_mesh": -0.01, "parting_Mo1–Cl2_Å": 4.17, "forming_Cl2–Si6_Å": 2.45, "bonded": "Mo to 2 Mo and 2 Si; Cl to 1 Mo (×2); O to 1 Mo; Si to 2 Mo and 2 Si"}}, "at_the_top": {"bonds_to_the_slab_Å": {"Mo1–Si(s)": [2.41, 2.74], "Mo1–Mo(s)": [2.83, 3.16], "Cl2–Mo(s)": [2.52], "Cl3–Mo(s)": [2.55], "O5–Mo(s)": [2.01], "Si6–Si(s)": [2.29, 2.3], "Si6–Mo(s)": [2.87, 2.99]}, "own_bonds_Å": {"Mo1–Cl3": 2.41, "Mo1–O4": 1.73, "Mo1–O5": 1.87, "Cl2–Si6": 2.72}, "bader_charge_e": -1.11, "bader_charges_e": {"Mo1": 1.5, "Cl2": -0.58, "Cl3": -0.56, "O4": -0.8, "O5": -0.96, "Si6": 0.3}, "work_function_eV": {"clean": 4.45, "with_it": 5.19}, "d_band_centre_of_the_bonded_atoms_when_clean_eV": -0.11, "largest_move_of_a_slab_atom_Å": 0.2, "wavenumbers_cm-1": "52i 48 81 90 106 109 116 180 195 229 234 274 288 320 327 425 651 861", "structure_Å": "Mo1 0.00 0.00 2.01; Cl2 0.85 -3.84 2.47; Cl3 -1.90 -1.39 2.53; O4 -0.57 1.54 2.53; O5 1.86 0.11 2.06; Si6 2.86 -5.55 1.81; Si(s) -0.53 1.02 -0.10; Si(s) 0.36 -1.71 -0.10; Mo(s) -2.16 -1.12 0.01; Mo(s) 2.03 0.36 0.07; Mo(s) 1.22 -4.06 -0.01; Si(s) 1.95 -6.73 0.07; Si(s) 3.93 -4.46 0.08; Mo(s) 4.63 -7.03 -0.10"}}, "run_times": ["a search for a fragment's poses with the learned potential PET-MAD (89 atoms): 1,007 s on 16 vCPUs (Intel Xeon).", "a search for a step's saddles with the learned potential PET-MAD (90 atoms): 1,320 s on 16 vCPUs (AMD EPYC).", "rev-vdW-DF2 search for a saddle and its ends in our DFT code, with the learned potential PET-MAD choosing the steps, 2 runs (90 atoms): 240 to 3,036 s each on 16 vCPUs (AMD EPYC, Intel Xeon).", "rev-vdW-DF2 relaxation of a slab in our DFT code (84 atoms): 23 s on 16 vCPUs (AMD EPYC).", "rev-vdW-DF2 single point on a slab in our DFT code, with a search for lower electronic states, 3 runs (84 to 90 atoms): 23 to 534 s each on 16 vCPUs (AMD EPYC, Intel Xeon).", "r²SCAN+rVV10 single point on a slab in our DFT code, with a search for lower electronic states, 2 runs (84 to 90 atoms): 89 to 108 s each on 16 vCPUs (AMD EPYC).", "optB88-vdW single point on a slab in our DFT code, with a search for lower electronic states, 2 runs (84 to 90 atoms): 34 to 125 s each on 16 vCPUs (AMD EPYC, Intel Xeon).", "RPBE single point on a slab in our DFT code, with a search for lower electronic states, 2 runs (84 to 90 atoms): 32 to 37 s each on 16 vCPUs (AMD EPYC).", "searches for saddles and their ends with a learned potential, and not DFT (90 atoms): 28 s on one shared H100.", "rev-vdW-DF2 force constants of an adsorbate by finite differences in our DFT code (90 atoms): 533 s on 16 vCPUs (AMD EPYC)."]}